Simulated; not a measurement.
{"film": "amorphous WO₃", "guest": "Ca", "method": "Plane-wave PAW DFT in our DFT code, at Γ, in fixed periodic cells with one added atom of the guest. Many starts were proposed by a learned potential, and r²SCAN found every structure here, with a cutoff of 330 eV, coarse grids and a held total spin. Energies are single points at those structures, with a free spin and the program's search for lower electronic states, in r²SCAN, r²SCAN+rVV10 and PBEsol at 570 eV, and in HSE06 and DD-PBE0 at 510 eV. (The cutoffs are smooth, and the program's warnings quote their upper ends, 10% higher.) Another method may prefer another site, spin or path than r²SCAN's. DD-PBE0 is PBE0 with 1/ε∞ of exact exchange, here 0.29. A full shell with a wide gap was tested for a magnetic state only in r²SCAN. There is no spin–orbit coupling, and no thermal or zero-point term. A cell's highest filled and lowest empty Kohn–Sham levels are given where they lie at the guest, shifted for its images, which can put them outside the gap.", "cells": "The film is modelled by 6 periodic cells, with no surface, which were chosen from 7 for a low energy and a wide gap. First the learned potential PET-MAD-S 1.6 quenched them from the melt at a median rate of about 70 K/ps, with springs to keep hot anions from pairing. r²SCAN, in an earlier build of our DFT code, then aged each by keeping whichever of over 100 local disturbances lowered it, and r²SCAN+rVV10 relaxed it to zero stress. The cells that are wide enough to use are open ones, with large voids and many terminal O. This record uses 2 of them.", "check_against_measurements": "We found no measured energy of solution or charge level to check these against. Ten ions' bonds in silica, two silicate glasses and As₂Se₃ were a mean of 3.7% from those in X-ray absorption, and mostly too long, which missed our mark of 3%. The measured ions have compensating charges nearby, which these lack, and six are in a glass of another composition.", "known_errors": "Cells scatter by a median 0.14 eV, and in 10 trials another seed's first search moved the stablest energy by a mean of 0.15 eV (each about 6% of a typical one), and at worst by 0.65 eV. In cells four times as large, 9 energies at charge +1 moved by a mean of 0.02 eV (about 1%), 16 at +2 by 0.10 eV (2%), and 10 at higher charges by 0.25 eV (5%), and at worst by 0.53 eV. About a tenth of charged sites have a potential that is centred away from the guest, and can be further off. VASP's r²SCAN, at the same structures, differed from 21 energies of solution by a mean of 0.04 eV (1.5%). A search twice as hard found a site over 0.1 eV lower for 16 of 81 charges, and ended that much higher for 3. Real films have rarer and deeper sites, and other defects, than a few small cells do, and their density may differ.", "film_alone": {"atoms_in_a_cell": {"O": 81, "W": 27}, "density_g_per_cm3": 5.0, "gap_at_Γ_eV": {"r²SCAN": 2.71, "r²SCAN+rVV10": 2.71, "PBEsol": 2.35, "HSE06": 3.7, "DD-PBE0": 4.81}}, "definitions": "An energy of solution is that of moving one atom from its own crystal (fcc Ca, relaxed in each semilocal method on a dense mesh), or from the vacuum, to the lowest site found in a cell. Any electrons go to or from the middle of that method's gap. A real contact sets another Fermi level, and each eV higher adds the charge × 1 eV, so a negative energy needn't mean that the metal dissolves. A charge is the whole cell's, and needn't be the guest's oxidation state. Its images are corrected by Kumagai and Oba's scheme. Charges from 0 to +2 were tried. A learned potential relaxed over 100 starts in a cell, in its voids and its bonds, and at each charge r²SCAN relaxed the lowest few and some others. In cell 2 r²SCAN also started from low sites found there for Mn, Au and Mg. The guest replaces no atom, so a slow reaction with the film could end lower. A charge has values only if r²SCAN leaves no loose electron, hole or spin in the film in at least half of the cells, though the film's own bonds may take up or give a pair of electrons. A level under 0 or over the gap lies in a band. Two of the film's atoms count as bonded up to 0.33 Å over their covalent radii's sum, unless both are Si, Ge, B or P and they share two or more N, O or C neighbours. A bond is listed as broken or made only if their distance also changes by over 0.5 Å, and a metal's contacts with metals, Si or Ge aren't listed.", "stablest_charge_at_mid-gap": {"r²SCAN": "+2", "r²SCAN+rVV10": "+2", "PBEsol": "+2", "HSE06": "+2", "DD-PBE0": "+2"}, "its_mean_energy_of_solution_eV": {"from_its_crystal": {"r²SCAN": -8.33, "r²SCAN+rVV10": -8.3, "PBEsol": -7.81}, "from_the_free_atom": {"r²SCAN": -10.44, "r²SCAN+rVV10": -10.54, "PBEsol": -9.92, "HSE06": -10.5, "DD-PBE0": -10.69}}, "methods_agree_on": {"the_sign_from_its_crystal": true, "the_sign_from_the_free_atom": true}, "by_charge": {"+2": {"mean_from_its_crystal_eV": {"r²SCAN": -8.33, "r²SCAN+rVV10": -8.3, "PBEsol": -7.81}, "mean_from_the_free_atom_eV": {"r²SCAN": -10.44, "r²SCAN+rVV10": -10.54, "PBEsol": -9.92, "HSE06": -10.5, "DD-PBE0": -10.69}, "r²SCAN_lowest_sites": {"cell 1": {"from_its_crystal_eV": -8.28, "charge_correction_in_that_eV": 0.47, "film's_bonds_changed": "none", "neighbours_Å": "O 2.27, O 2.27, O 2.29, O 2.31", "guest's_Bader_charge_e": 1.72, "cell's_moment_μB": 0, "atoms_within_3.6_Å_of_the_guest_xyz": "O -1.59 -0.74 1.44; O 0.12 1.64 1.57; O -1.05 1.58 -1.28; O 0.49 -2.08 -0.88; W -1.23 2.20 2.53"}, "cell 2": {"from_its_crystal_eV": -8.38, "charge_correction_in_that_eV": 0.48, "film's_bonds_changed": {"broken": {"W–O": 11}, "made": {"W–O": 12}}, "neighbours_Å": "O 2.25, O 2.31, O 2.31, O 2.35, O 2.40, O 2.55", "guest's_Bader_charge_e": 1.67, "cell's_moment_μB": 0, "atoms_within_3.6_Å_of_the_guest_xyz": "O 1.13 0.69 1.81; O -0.29 0.76 -2.16; O -2.29 -0.07 0.28; O 0.30 -2.09 1.03; O 1.62 -1.37 -1.13; O -0.29 2.53 -0.13; W 1.44 -2.75 -0.12; W -0.47 2.47 -2.11"}}}}, "charges_with_no_value": {"0": "In r²SCAN an electron lies in the film, away from the guest, in most or all of the cells.", "+1": "In r²SCAN an electron lies in the film, away from the guest, in most or all of the cells."}, "doubts": ["Some of these results are doubtful; see the notes after them."], "notes_on_the_results": {"doubts": ["At charge +2 in cell 2, a site that was lower only by the film's own settling was passed over.", "At charge +2 in cell 2, the film ends 0.69 eV lower in r²SCAN once the guest is taken out again, and that gain isn't counted."]}, "run_times": ["the guest's starting places, by geometry alone, 2 runs: 6 to 7 s each on 4 vCPUs (AMD EPYC 9755).", "relaxations with a learned potential, and not DFT, 12 runs (109 atoms): 3 to 9 s each on one shared H100.", "relaxations at each charge, in r²SCAN at the searches' cutoff, in our DFT code, 2 runs (109 atoms): 73 to 84 s each on one H100.", "single points in r²SCAN, then r²SCAN+rVV10, then PBEsol, with the search for lower states, in our DFT code, 4 runs (108 to 109 atoms): 149 to 250 s each on 8 vCPUs (AMD EPYC, AMD EPYC 9755).", "single points in HSE06, then DD-PBE0, with the search for lower states, in our DFT code, 2 runs (108 atoms): 16 to 29 s each on one H200.", "relaxations of the film with the guest taken out, in r²SCAN at the searches' cutoff, in our DFT code, 4 runs (108 atoms): 132 to 304 s each on 4 vCPUs (AMD EPYC 9755).", "single points in HSE06, then DD-PBE0, with the search for lower states, in our DFT code, 2 runs (109 atoms): 20 to 24 s each on one H100.", "relaxations at each charge, in r²SCAN at the searches' cutoff, in our DFT code, 3 runs (109 atoms): 2 to 421 s each on 4 vCPUs (AMD EPYC 9755).", "single points in r²SCAN, with the search for lower states, in our DFT code, 3 runs (108 atoms): 119 to 226 s each on 8 vCPUs (AMD EPYC 9755).", "the free atom in r²SCAN, in our DFT code (1 atoms): 54 s on 8 vCPUs (AMD EPYC).", "the free atom in r²SCAN+rVV10, in our DFT code (1 atoms): 56 s on 8 vCPUs (AMD EPYC).", "the free atom in PBEsol, in our DFT code (1 atoms): 7 s on 8 vCPUs (AMD EPYC).", "the free atom in HSE06, in our DFT code (1 atoms): 33 s on 8 vCPUs (AMD EPYC).", "the free atom in DD-PBE0, in our DFT code (1 atoms): 32 s on 8 vCPUs (AMD EPYC).", "the guest's own crystal, relaxed in r²SCAN, in our DFT code (1 atoms): 35 s on 8 vCPUs (AMD EPYC).", "the guest's own crystal, relaxed in r²SCAN+rVV10, in our DFT code (1 atoms): 47 s on 8 vCPUs (AMD EPYC).", "the guest's own crystal, relaxed in PBEsol, in our DFT code (1 atoms): 14 s on 8 vCPUs (AMD EPYC)."]}